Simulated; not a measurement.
{"formula": "LiFeGe2O6", "space_group": "C2/c", "property": "dielectric response", "method": {"name": "r²SCAN+U (U = 2.5 eV on Fe) finite displacements for the vibrations and the Born charges, by forces and Berry phases, and HSE06 perturbation theory for the electronic permittivity, at 0 K, in its magnetic order", "program": "dft", "known_error": "In our tests of this method on magnetic insulators in which HSE06 gave a value, most of them with a U, the electronic permittivity was typically 5% from the measured one (12 crystals, whose mean errors reached 10%), and the static one typically 7% (15, many measured at room temperature, whose mean errors reached 21%)."}, "notes": ["The indices and the reflectance, at normal incidence, hold well below the gap and above the vibrations, and the polarisability is by Clausius and Mossotti's relation. A single permittivity is a mean over directions, and the single index and the reflectance follow from the mean electronic permittivity. The principal indices are listed lowest first, and the birefringence is their spread.", "Tensors have x along a and y in the plane of a and b, and a Born tensor is that of the atom at its site's listed position, with a row for each direction of the field. An element's sites are numbered in the structure's order.", "The listed frequencies are harmonic, at Γ and transverse, with each degenerate set given once, and a negative one is imaginary. Stability away from Γ wasn't calculated.", "The remaining notes are on the crystal's structure and ground state.", "In our tests on oxides, the gap in r²SCAN with a U missed measured ones by 0.5 eV on average, and was about as often too wide as too narrow.", "r²SCAN+U can choose the wrong magnetic order, or give one to a crystal that really has none."], "caution": "Some of these results are doubtful; see the notes after them.", "values": {"static_permittivity": null, "electronic_permittivity": 3.55, "ionic_permittivity": null, "refractive_index": 1.88, "principal_refractive_indices": [1.851, 1.876, 1.921], "birefringence": 0.07, "reflectance_below_the_gap": 0.094, "electronic_polarisability_Å3_per_formula_unit": 12.5, "static_permittivity_tensor": null, "electronic_permittivity_tensor": [[3.69, 0, -0.01], [0, 3.52, 0], [-0.01, 0, 3.43]], "born_charges_e": [{"site": "Li", "mean": 1.17, "tensor": [[1.09, 0, 0.01], [0, 1.23, 0], [0.07, 0, 1.18]]}, {"site": "Fe", "mean": 3.66, "tensor": [[4.13, 0, -0.09], [0, 3.46, 0], [-0.17, 0, 3.39]]}, {"site": "Ge", "mean": 3.61, "tensor": [[3.53, -0.77, -0.05], [-0.37, 3.68, 0.06], [0, -0.25, 3.62]]}, {"site": "O1", "mean": -2.06, "tensor": [[-2.36, 0.48, -0.27], [0.42, -1.71, -0.31], [-0.2, -0.12, -2.12]]}, {"site": "O2", "mean": -1.9, "tensor": [[-1.57, 0.39, 0.36], [0.35, -1.76, -0.66], [0.28, -0.63, -2.38]]}, {"site": "O3", "mean": -2.06, "tensor": [[-2.22, 1.15, 0], [1.09, -2.56, -0.06], [-0.02, 0.07, -1.4]]}], "infrared_active_frequencies_cm-1": [-21, 132, 144, 184, 187, 200, 236, 249, 263, 285, 285, 312, 329, 347, 361, 388, 389, 454, 468, 510, 544, 699, 724, 798, 843, 867, 907], "permittivity_that_each_adds": null, "other_optical_frequencies_cm-1": [-50, 90, 131, 143, 162, 175, 181, 200, 207, 231, 260, 264, 279, 281, 316, 329, 353, 395, 395, 425, 442, 459, 527, 552, 733, 764, 802, 809, 894, 912], "highest_polar_longitudinal_frequency_cm-1": 953}, "structure": {"cell": {"a": 10.215, "b": 8.601, "c": 5.544, "beta": 110.65}, "sites": [["Li", "4e", 0, 0.2249, 0.25], ["Fe", "4e", 0, 0.5951, 0.25], ["Ge", "8f", 0.2131, 0.093, 0.7458], ["O", "8f", 0.1033, 0.4084, 0.1463], ["O", "8f", 0.1413, 0.0296, 0.4217], ["O", "8f", 0.1439, 0.2773, 0.714]], "relaxed_in": "r²SCAN+U (U = 2.5 eV on Fe)", "starting_structure": "a calculated one from the Materials Project"}, "ground_state": {"method": "r²SCAN+U", "program": "dft", "energy_above_hull_meV_per_atom": 16, "magnetic_order": "antiferromagnetic"}, "notes_on_the_results": {"notes": ["Those differ slightly, which adds to the error of any difference between the runs, and can by itself fail a check.", "Perturbation theory here doesn't take r²SCAN with spin, so the electronic permittivity is HSE06's, on the same structure. The field's k-mesh was a little too coarse. So HSE06's response is corrected by half of the change that PBEsol+U shows from that mesh to a converged one, since HSE06's electronic permittivity changed by about that share in our tests. Uncorrected, the mean electronic permittivity is 3.49.", "The static permittivity is too unsure to count as a result. A vibration at Γ is imaginary, at 50i cm⁻¹, so in r²SCAN+U the crystal would distort, unless zero-point motion or heat holds it. The ions' response holds only at a minimum. Moving the atoms along the vibration at 50i cm⁻¹ would lower the space group to P-1. From the electrons and the real vibrations alone, the static permittivity would be 11.0 along b, and from 7.94 to 10.3 in the plane of a and c, with a mean of 9.72. That leaves out a polar vibration that came out imaginary or at zero, so a real crystal's value may be far higher for a field along that vibration's dipole.", "The lowest optical vibration's kinetic energy is 45% O, 34% Ge and 21% Li, and the highest one's 97% O.", "By site, the lowest vibration's kinetic energy is 37% O3, 34% Ge and 21% Li.", "The structure's symmetry forbids piezoelectricity.", "For comparison, the crystal was relaxed again and calculated wholly in PBEsol, with a U of 3.5 eV on Fe. Its volume there is 0.2% smaller. Its gap on the k-mesh is then 2.38 eV. That gives a mean electronic permittivity of 4.24 and no firm static one, with the lowest vibration at 49i cm⁻¹. That relaxation, and any run in PBEsol with phonons or Berry phases, count in this record's times, but not in its values.", "The remaining notes are on the crystal's structure and ground state.", "Another structure of this formula, a measured one (COD 9013617) in space group P2_1/c, lies 9 meV per atom below the crystal."]}, "run_times": {"this_property": ["r²SCAN+U finite-difference Γ-point phonons with their ground state (40 atoms, 24 k-points, spin-polarised): 6.8 min on 16 vCPUs (AMD EPYC).", "r²SCAN+U single point with Berry-phase polarisation, 31 runs (40 atoms, 36 k-points, spin-polarised): 22 to 65 s each on 16 vCPUs, summing to 23 min.", "HSE06 single point (40 atoms, 6 k-points, spin-polarised): 58 s on 16 vCPUs (Intel Xeon).", "HSE06 DFPT permittivity and Born charges with their ground state (40 atoms, 6 k-points, spin-polarised): 14 min on 32 vCPUs (Intel Xeon).", "PBEsol+U single point, 3 runs (40 atoms, spin-polarised): from 11 s (24 k-points) to 25 s (90 k-points) on 16 vCPUs (AMD EPYC), summing to 59 s.", "PBEsol+U single point with band energies, 6 runs (40 atoms, 90 k-points, spin-polarised): from 23 s (bands at 8 k-points) to 89 s (bands at 81 k-points) on 16 vCPUs, summing to 3.8 min.", "PBEsol+U DFPT permittivity and Born charges with their ground state (40 atoms, 6 k-points, spin-polarised): 4.2 min on 16 vCPUs (Intel Xeon).", "PBEsol+U DFPT permittivity and Born charges with their ground state (40 atoms, 32 k-points, further k-points of its own for the field's response, spin-polarised): 86 s on 16 vCPUs (AMD EPYC).", "PBEsol+U relaxation (40 atoms, 24 k-points, spin-polarised, 7 steps): 25 s on 16 vCPUs (AMD EPYC).", "PBEsol+U DFPT Γ-point phonons, permittivity and Born charges with their ground state (40 atoms, 36 k-points, further k-points of its own for the field's response, spin-polarised): 5.9 min on 16 vCPUs (AMD EPYC).", "Together these used 20 vCPU-hours."]}}